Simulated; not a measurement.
{"material": "an amorphous solid of 7.1% H, 92.9% Si by atoms, at 2.4 g/cm³", "nominal_atomic_percent": {"H": 7.1, "Si": 92.9}, "how_its_cells_were_made": "Learned potentials (NEPs) cooled 6 melts of about 106 atoms (starting temperature 1900 to 2100 K) at 4.1 to 280 K/ps, at the stated density. Of several coolings of each, the amorphous one of lowest energy was annealed by the learned potential PET-MAD. The amorphous ones were 5 from NEP89 and 1 from the NEP fitted to PBEsol. VASP, in r²SCAN+rVV10 without spin, then relaxed each glass's atoms at 0 K. Springs hindered gas molecules from forming while it was hot. The density is an input. So fast a quench leaves far more dangling bonds than a real film has, and the composition may really crystallise or unmix.", "cell": "Number 4 of 6. One cell's values scatter about the glass's.", "atoms_in_the_cell": {"H": 8, "Si": 98}, "structure": {"method": "A learned potential's quench, last relaxed in r²SCAN+rVV10 by our DFT code.", "cubic_cell_side_angstrom": 12.407, "positions_angstrom": {"H": [[8.09, 8.52, 10.93], [7.58, 6.91, 0.74], [6.42, 5.7, 11.87], [9.5, 4.65, 10.41], [7.68, 7.41, 8.53], [7.22, 5.02, 9.77], [7.38, 3.89, 11.95], [8.32, 5.21, 0.4]], "Si": [[11.86, 11.74, 7.01], [10.76, 3.59, 1.17], [8.6, 4.03, 4.84], [10.29, 10.08, 7.41], [1.47, 5.74, 7.05], [2.43, 10.33, 2.4], [4.11, 8.61, 5.09], [10.93, 7.46, 0.7], [4.03, 10.23, 9.98], [9.36, 11.35, 1.35], [12.07, 3.38, 8.93], [2.73, 7.81, 7.15], [5.4, 8.96, 0.95], [10.8, 3.26, 4.6], [3.44, 12.02, 7.29], [7.19, 7.01, 3.75], [11.92, 2.87, 6.64], [0.75, 8.19, 5.77], [1.34, 1.98, 5.42], [12.1, 4.28, 2.92], [0.43, 0.94, 1.61], [9.12, 0.55, 3.11], [4.54, 9.63, 2.98], [11.42, 8.09, 7.5], [0.38, 12.28, 4.99], [4.83, 4.46, 5.27], [9.55, 5.57, 1.14], [11.38, 1.11, 3.48], [4.48, 1.8, 9.72], [3.26, 3.42, 1.9], [4.2, 0.22, 0.49], [4.49, 6.76, 8.34], [3.87, 8.72, 11.68], [12.36, 6.53, 2.36], [7.38, 2.51, 0.06], [5.15, 2.1, 5.11], [8.1, 5.33, 6.73], [11.96, 1.51, 10.29], [9.9, 0.76, 9.51], [4.31, 3.16, 11.56], [9.89, 10.81, 9.56], [2.19, 9.28, 8.82], [6.73, 1.12, 6.61], [5.75, 11.49, 7.15], [5.06, 4.66, 7.59], [9.2, 5.88, 3.52], [1.42, 11.36, 8.2], [3.31, 1.76, 6.54], [3.4, 12.35, 10.73], [11.14, 7.06, 4.32], [1.65, 4.48, 9.0], [9.34, 9.07, 1.83], [4.2, 0.27, 3.92], [1.74, 3.48, 3.68], [6.68, 1.89, 8.86], [7.95, 9.93, 10.46], [11.72, 5.47, 6.1], [2.62, 0.2, 2.17], [5.95, 11.2, 0.96], [1.05, 12.15, 10.31], [0.01, 2.49, 12.34], [6.65, 10.33, 5.31], [10.12, 6.14, 7.64], [12.22, 9.37, 0.21], [2.6, 5.09, 5.12], [3.71, 6.71, 10.56], [11.69, 11.37, 1.25], [6.43, 7.98, 7.94], [4.98, 5.37, 11.91], [1.72, 5.58, 11.05], [2.21, 7.02, 1.97], [7.31, 8.02, 1.68], [6.32, 8.08, 5.6], [11.6, 10.82, 3.49], [5.79, 5.25, 3.31], [10.37, 1.15, 7.19], [3.3, 10.91, 5.3], [4.09, 5.58, 1.71], [11.94, 10.32, 10.56], [3.39, 3.21, 8.3], [5.21, 2.21, 1.08], [7.91, 1.11, 10.68], [8.78, 0.52, 5.53], [10.71, 5.13, 9.67], [6.14, 10.07, 8.96], [8.77, 2.52, 1.9], [8.88, 10.56, 5.66], [0.18, 8.32, 9.54], [2.39, 7.27, 4.26], [2.09, 3.61, 12.26], [7.78, 11.6, 12.02], [2.03, 8.93, 0.63], [6.06, 11.45, 3.29], [10.02, 9.21, 4.08], [12.02, 6.58, 11.02], [7.13, 4.18, 8.53], [6.95, 3.16, 3.32], [1.25, 10.09, 4.41]]}}, "density": {"method": "It's an input.", "g_per_cm3": 2.4}, "pressure": {"method": "The static pressure at that density, in r²SCAN+rVV10 by our DFT code.", "known_error": "It was within 1.5 GPa of VASP's in 19 films. It depends on the quench, and isn't a prediction of a deposited film's stress.", "gpa": 3.7}, "thermal_conductivity": {"method": "Calculated by the harmonic theory of Allen and Feldman, in r²SCAN+rVV10 without spin, by our plane-wave PAW DFT code. That relaxed the cell's atoms again at its volume, to 0.003 eV/Å, and found its force constants by perturbation theory, at 500 eV and the k-point (¼, ¼, ¼). They were interpolated to 4×4×4 wavevectors. The long-ranged forces of the Born charges are left out in this cell, where the filled and empty levels at that k-point, which may be a defect's, lie within 0.5 eV, and the levels there are smeared by 0.05 eV. A mode's diffusivity sums its couplings to the others by the heat flux, and we gave that sum's delta function a Gaussian's standard deviation of 1.1 meV, which is four spacings of the lower half of the modes. The modes have Bose–Einstein statistics, and the structure is frozen at every temperature. Anharmonicity, the long free paths of sound waves, any electrons' heat and a film's interfaces are left out.", "known_error": "It failed its check, and can read far too low. For 17 films of silicon nitride, silicon and carbon at room temperature, it gave a median 0.7 of the measured value, and 0.4 to 1.0 for eight in ten. It told them apart no better than one constant does. Hydrogenated silicon came out at a third of the measured value, and a bulk diamond-like carbon at under a tenth. Three carbon films read 0.8 to 1.5 at room temperature, and 0.4 to 0.9 at 100 K.", "cautions": ["Some of these results are doubtful; see the notes after them."], "at_300_k_w_per_m_k": 0.652, "along_x_y_and_z_at_300_k_w_per_m_k": [0.665, 0.614, 0.678], "by_temperature_w_per_m_k": {"100 K": 0.394, "150 K": 0.513, "200 K": 0.583, "250 K": 0.625, "300 K": 0.652, "400 K": 0.682, "500 K": 0.698, "600 K": 0.707}, "notes_on_the_results": {"cautions": ["In this cell, halving or doubling the Gaussian changes the value at 100 K by 13%."]}}, "run_times": ["r²SCAN+rVV10 relaxation, perturbation theory and Allen–Feldman sums in our DFT code (106 atoms): 1,370 s on 16 vCPUs (AMD EPYC)."]}